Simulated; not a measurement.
{"formula": "La5Cu6", "space_group": "Cmmm", "property": "relaxed structure and formation energy", "method": {"name": "r²SCAN", "program": "dft", "known_error": "On alloys and other crystals with few anions or none in our tests, it missed measured formation enthalpies by 0.05 eV per atom and volumes by 1.5% on average. Its competing phases and elements may have used any of our builds. Put on one zero, their energies agreed within 0.13 meV per atom in nine of ten, but about one magnetic run in fifty ended in another state."}, "notes": ["A learned potential took the relaxation's first steps, and DFT finished it. No distortion of lower symmetry was looked for, except any that an order of spins or orbitals brings, so the crystal may be unstable against one.", "The hull is built from a list of measured and predicted phases of these elements, in the same method. Most of those were relaxed by a learned potential and then loosely by DFT, which in a few left the potential's cell as it was.", "In our tests the cohesive energies of 22 transition metals missed by 0.4 eV per atom on average, and a compound carries its elements' errors in proportion.", "The states at the Fermi level are averaged over about 0.1 eV.", "A label such as La1 counts that element's sites, in the structure's order.", "The formation energy is relative to double hcp La and fcc Cu.", "Our list of phases has no other structure of this formula, so none was compared."], "caution": "Some of these results are doubtful; see the notes after them.", "structure": {"cell": {"a": 4.382, "b": 30.736, "c": 3.905}, "sites": [["La", "2a", 0, 0, 0], ["La", "4i", 0, 0.386, 0], ["La", "4j", 0, 0.1966, 0.5], ["Cu", "4i", 0, 0.2725, 0], ["Cu", "4j", 0, 0.0816, 0.5], ["Cu", "4j", 0, 0.4601, 0.5]], "relaxed_in": "r²SCAN", "before_relaxation": {"source": "a calculated one from the Alexandria database", "space_group": "Cmmm", "cell": {"a": 4.444, "b": 30.127, "c": 3.935}, "sites": [["La", "2a", 0, 0, 0], ["La", "4i", 0, 0.3846, 0], ["La", "4j", 0, 0.1966, 0.5], ["Cu", "4i", 0, 0.2737, 0], ["Cu", "4j", 0, 0.0838, 0.5], ["Cu", "4j", 0, 0.4594, 0.5]]}}, "values": {"formation_energy_eV_per_atom": -0.155, "energy_above_hull_meV_per_atom": 16, "cohesive_energy_eV_per_atom": 4.07, "band_gap_eV": 0.0, "states_at_fermi_level_per_eV_per_atom": 0.74, "unenhanced_sommerfeld_coefficient_mJ_per_K2_per_mol_of_atoms": 1.74, "density_g_per_cm3": 6.79, "volume_Å3_per_atom": 23.91, "magnetic_order": "ferromagnetic", "kind_of_order_is_decided_in_this_method": false, "net_moment_μB_per_formula_unit": 1.04, "dimensions_of_bonding": 3, "is_polar": false, "nearest_neighbours_Å": {"Cu–Cu": 2.45, "La–Cu": 3.0}, "neighbours": {"La1": "12 Cu at 3.18 Å and 2 La at 3.90 Å", "La2": "7 Cu (2 at 3.00, 4 at 3.10 and 1 at 3.49 Å) and 6 La (4 at 3.88 and 2 at 3.90 Å)", "La3": "7 Cu (2 at 3.04, 4 at 3.08 and 1 at 3.54 Å) and 8 La (4 at 3.88, 2 at 3.90 and 2 at 3.95 Å)", "Cu1": "2 Cu at 2.59 Å (115° apart) and 7 La (2 at 3.04, 4 at 3.08 and 1 at 3.49 Å)", "Cu2": "2 Cu at 2.54 Å (119° apart) and 7 La (4 at 3.10, 2 at 3.18 and 1 at 3.54 Å)", "Cu3": "3 Cu (1 at 2.45 and 2 at 2.54 Å) and 6 La (2 at 3.00 and 4 at 3.18 Å)"}, "lowest_mixture_of_other_formulas": [{"formula": "LaCu", "space_group": "Pnma", "share_of_atoms": 0.727, "formation_energy_eV_per_atom": -0.162, "structure_is_from": "the Materials Project"}, {"formula": "LaCu2", "space_group": "P6/mmm", "share_of_atoms": 0.273, "formation_energy_eV_per_atom": -0.195, "structure_is_from": "the Materials Project"}], "energy_above_that_mixture_meV_per_atom": 16}, "notes_on_the_results": {"notes": ["The magnetic order is undecided, since a rougher run with opposed spins, which are slight within the atomic spheres, ended near or below parallel spins and wasn't followed up. DFT often gives a metal weak moments that the real one lacks, so this one's may not be real."]}, "run_times": {"relaxation_and_ground_state": ["The learned potential PET-MAD, first guess at the structure, which DFT may not use (11 atoms): 10 s on 4 vCPUs (AMD EPYC).", "r²SCAN single point, 9 runs (11 atoms): from 16 s (128 k-points, light settings) to 81 s (128 k-points, spin-polarised, light settings) on 4 vCPUs, summing to 7.0 min.", "r²SCAN single point, 4 runs (spin-polarised): from 12 s (11 atoms, 196 k-points, light settings) to 4.0 min (22 atoms, 80 k-points, light settings) on 16 vCPUs, summing to 7.2 min.", "r²SCAN relaxation, 2 runs (11 atoms, 140 k-points): 52 s (6 steps) and 88 s (spin-polarised, 5 steps) on 4 vCPUs.", "r²SCAN single point with band energies (11 atoms, 336 k-points, bands at 182 k-points, spin-polarised): 39 s on 16 vCPUs (AMD EPYC).", "Together these used 2.7 vCPU-hours."]}}